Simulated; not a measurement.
{"formula": "Cr2SnTeO8", "space_group": "Cmmm", "property": "magnetocrystalline anisotropy and orbital moments", "method": {"name": "r²SCAN with spin–orbit coupling, in the projected form, by second variation", "program": "dft", "known_error": "On insulators with first-row d³ or high-spin d⁵ ions in our tests, it missed the measured anisotropy by up to 0.35 meV per magnetic atom. On eight of those in the DFT code, second variation missed by up to 0.13 meV, which was half of that crystal's measured value, and gave the wrong sign for one with a tiny anisotropy. r²SCAN has no unique form for spins that can tilt. On 60 random magnets with small cells, in the DFT code but with older PAW data and coarser k-meshes, the spin–orbit part in its multicollinear form, which we trust less, differed from the projected form's by a median of 21%, and had the other sign for 6. In the projected form, second variation came within 10% of self-consistent runs for 56 of the 58 of those that had both."}, "notes": ["These values belong to the calculated collinear order, which may well not be the real one, and another order would have others.", "Spin–orbit coupling is added to the collinear state by second variation. In r²SCAN the spin moments within atomic spheres are Cr ±2.39 μB. This calculation leaves out the U, so its moments and gap differ from the ground state's. Without spin–orbit coupling, and on a rough k-mesh, the gap is about 1.4 eV.", "The anisotropy is for 0 K, and includes the dipolar energy. We haven't tested the orbital moments against measurements.", "The remaining notes are on the crystal's structure and ground state.", "In our tests on oxides, the gap in r²SCAN with a U missed measured ones by 0.5 eV on average, and was about as often too wide as too narrow.", "r²SCAN+U can choose the wrong magnetic order, or give one to a crystal that really has none."], "values": {"anisotropy_constant_MJ_per_m3": 0.0033, "anisotropy_energy_meV_per_magnetic_atom": 0.0014, "easy_axis": "c", "hard_axis": "[−0.83 1 0]", "direction_is_clear_of_the_known_error": false, "orbital_moments_μB": {"spins along c": {"Cr": -0.028}, "spins along [1 0.79 0]": {"Cr": -0.027}}}, "structure": {"cell": {"a": 6.409, "b": 6.563, "c": 6.199}, "sites": [["Cr", "4k", 0, 0, 0.2492], ["Sn", "2b", 0.5, 0, 0], ["Te", "2c", 0.5, 0, 0.5], ["O", "4g", 0.1885, 0, 0], ["O", "4h", 0.2008, 0, 0.5], ["O", "8n", 0, 0.3051, 0.2651]], "relaxed_in": "r²SCAN+U (U = 1 eV on Cr)", "starting_structure": "a calculated one from the Alexandria database"}, "ground_state": {"method": "r²SCAN+U", "program": "dft", "energy_above_hull_meV_per_atom": 44, "magnetic_order": "antiferromagnetic"}, "notes_on_the_results": {"notes": ["In the calculated order, spins are parallel out to 3.09 Å, and opposed in all of the Cr–Cr pairs at 3.11 Å. The real crystal's pattern can be another.", "The easiest direction comes out as c. Spins along [1 0.79 0] cost 0.0014 meV per magnetic atom more, and along [−0.83 1 0], the hardest, 0.0277. The barrier between the first two is K = 0.0033 MJ/m³, to within about 0.0003 from the k-points and their smearing. K is less than semilocal functionals usually miss by in an insulator, so which direction is easier isn't settled. The order has less symmetry than the crystal, and this is for the domain whose spins are reversed by the shortest step along [1 −1 0] and kept by that along [110].", "In meV per magnetic atom, the energy along [1 0.79 0] less that along c is made of +0.0111 from spin–orbit coupling in second variation and −0.0097 from the dipolar fields between the atoms (without a sample's shape). Half the change in each element's spin–orbit energy is Cr −0.0060, Sn +0.0081, Te +0.0097, O −0.0002. That splits what two elements cause together equally between them, and would add up to the first part if second order were exact.", "Orbital moments are means over a site's atoms, projected on orthogonalised (Löwdin) atomic orbitals, in second variation, and positive where parallel to the atom's spin.", "The dipolar part is summed over the spin density of the run without spin–orbit coupling. It leaves out each atom's field on itself, taking an atom to be all the points that lie nearest to it. With touching spheres as the atoms, it would be −0.0159 meV per magnetic atom, in place of −0.0097.", "In its projected form, r²SCAN sees the spin density only along the direction that is being tested, so a tilt of the spins away from that direction has no exchange field.", "The finest k-mesh has 360 points, with a smearing of 0.05 eV. The directions are compared by their free energies at that smearing. The PAW data and the cutoff, of 594 eV, are the defaults of the DFT code."]}, "run_times": {"this_property": ["r²SCAN single point (24 atoms, 45 k-points, spin-polarised): 24 s on 4 vCPUs (Intel Xeon).", "NumPy and SciPy, dipolar sum over the spin density: 14 s on 4 vCPUs (Intel Xeon).", "r²SCAN single point with force-theorem magnetic anisotropy, continued from the converged state (24 atoms, 45 k-points, 360-point k-mesh for the non-self-consistent bands, spin-polarised): 5.5 min on 4 vCPUs (Intel Xeon).", "Together these used 24 vCPU-minutes."]}}